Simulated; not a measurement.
{"formula": "Cu2NpO4", "space_group": "C2/m", "property": "relaxed structure and formation energy", "method": {"name": "r²SCAN", "program": "dft", "known_error": "On compounds of Pa to Cm in our tests, with or without rVV10, it missed over 50 measured formation enthalpies by 0.07 to 0.08 eV per atom and 147 volumes by 2.2% on average."}, "notes": ["The values with spin–orbit coupling rest on a further run, with no atom moved and the spins started along c. All the others leave it out. With Pa to Cm we haven't tested the coupling's effect on the formation energy against measurement, and it can differ much between functionals and between programs.", "The hull is built from a list of measured and predicted phases of these elements, in the same method. Most of those were relaxed by a learned potential and then loosely by DFT, which in a few left the potential's cell as it was.", "In our tests the cohesive energies of 22 transition metals missed by 0.4 eV per atom on average, and a compound carries its elements' errors in proportion.", "In our tests the cohesive energies of Th to Cm missed by up to 1 eV per atom.", "The states at the Fermi level are averaged over about 0.1 eV.", "A label such as O1 counts that element's sites, in the structure's order.", "The formation energy is relative to fcc Cu, α-Np and O₂ molecules.", "Our list of phases has no other structure of this formula, so none was compared.", "r²SCAN binds monovalent Cu in oxides too weakly against divalent Cu and the metal, by about 0.1 eV for each Cu atom in our test against measurement. So it makes Cu₂O unstable against CuO and Cu, though the real one is stable.", "A partly filled 5f shell has several states in r²SCAN, and a calculation can end in one that is up to 0.1 eV per atom above the lowest, with another gap and another ranking of the magnetic orders.", "The moments on neptunium are the spins alone, without the orbital moment, which opposes the spin and is usually as large or larger. The real moments on neptunium, and their order, may be quite different, or they may vanish.", "Neptunium has no stable isotope, so this crystal is radioactive.", "r²SCAN puts the filled 5f levels of neptunium too high and the empty ones too low, which can close a gap, and then makes its magnetic order unreliable.", "Without a U, r²SCAN can turn an insulating oxide or halide with moments into a metal.", "r²SCAN can give a metal moments that are too large, or that the real one lacks, and can choose the wrong order."], "caution": "Some of these results are doubtful; see the notes after them.", "values": {"formation_energy_eV_per_atom": -1.894, "energy_above_hull_meV_per_atom": 127, "cohesive_energy_eV_per_atom": 5.25, "band_gap_eV": 0.0, "states_at_fermi_level_per_eV_per_atom": 0.33, "unenhanced_sommerfeld_coefficient_mJ_per_K2_per_mol_of_atoms": 0.77, "density_g_per_cm3": 7.92, "volume_Å3_per_atom": 12.83, "magnetic_order": "ferromagnetic", "kind_of_order_is_decided_in_this_method": true, "net_moment_μB_per_formula_unit": 1.0, "formation_energy_with_spin_orbit_eV_per_atom": -1.923, "band_gap_with_spin_orbit_eV": 0.0, "states_at_fermi_level_with_spin_orbit_per_eV_per_atom": 0.33, "dimensions_of_bonding": 3, "is_polar": false, "nearest_neighbours_Å": {"Cu–O": 1.83, "Np–O": 2.0}, "neighbours": {"Cu": "4 O (1 at 1.83, 1 at 1.88 and 2 at 2.36 Å, the nearest two 177° apart) [CuO₄, with angles of 86, 96 and 177°]", "Np": "6 O (2 at 2.00 and 4 at 2.17 Å) [NpO₆ octahedron, angles 73 to 107°]", "O1": "3 Cu (1 at 1.88 and 2 at 2.36 Å) and 1 Np at 2.00 Å", "O2": "1 Cu at 1.83 Å and 2 Np at 2.17 Å"}, "shortest_distances_of_other_pairs_Å": {"Cu–Cu": 3.01, "Cu–Np": 3.26, "Np–Np": 3.49}, "lowest_mixture_of_other_formulas": [{"formula": "CuO", "space_group": "C2/c", "share_of_atoms": 0.571, "formation_energy_eV_per_atom": -0.771, "structure_is_from": "the Materials Project"}, {"formula": "NpO2", "space_group": "Fm-3m", "share_of_atoms": 0.429, "formation_energy_eV_per_atom": -3.689, "structure_is_from": "the Materials Project"}], "energy_above_that_mixture_meV_per_atom": 127}, "structure": {"cell": {"a": 11.698, "b": 3.488, "c": 4.648, "beta": 108.69}, "sites": [["Cu", "4i", 0.2938, 0, 0.2773], ["Np", "2a", 0, 0, 0], ["O", "4i", 0.1476, 0, 0.3648], ["O", "4i", 0.4312, 0, 0.1704]], "relaxed_in": "r²SCAN", "before_relaxation": {"source": "a calculated one from the Alexandria database", "space_group": "C2/m", "cell": {"a": 11.746, "b": 3.516, "c": 4.778, "beta": 107.73}, "sites": [["Cu", "4i", 0.2915, 0, 0.259], ["Np", "2a", 0, 0, 0], ["O", "4i", 0.1459, 0, 0.3454], ["O", "4i", 0.4338, 0, 0.1736]]}}, "notes_on_the_results": {"notes": ["DFT reaches this structure both by itself and after a learned potential has taken the relaxation's first steps. No distortion of lower symmetry was looked for, except any that an order of spins or orbitals brings, so the crystal may be unstable against one.", "Through its 4 O, Cu shares edges with 2 Cu, and corners with 2 Cu (Cu–O–Cu 96°) and 5 Np. Through its 6 O, Np shares edges with 2 Np, and corners with 10 Cu.", "The strongest bonds, judged by their lengths, form a three-dimensional network, which would be layers without the Cu–O bonds of 2.36 Å or more.", "The gap depends on the magnetic order: on the k-points of the final runs in r²SCAN, an order with opposed spins at +4.5 meV per Np has a gap of about 0.5 eV, where the given order has none."]}, "run_times": {"relaxation_and_ground_state": ["The learned potential PET-OMat, first guess at the structure, which DFT may not use (7 atoms): 9 s on 4 vCPUs (AMD EPYC).", "r²SCAN single point, 13 runs: from 6 s (7 atoms, 200 k-points, light settings) to 58 s (7 atoms, 240 k-points, spin-polarised, light settings) on 4 vCPUs, summing to 6.7 min.", "r²SCAN single point, 25 runs (spin-polarised): from 12 s (14 atoms, 120 k-points, light settings) to 3.1 min (28 atoms, 60 k-points, light settings) on 16 vCPUs, summing to 24 min.", "r²SCAN relaxation, 4 runs (spin-polarised): from 89 s (7 atoms, 200 k-points, 11 steps) to 6.5 min (14 atoms, 120 k-points, 12 steps) on 16 vCPUs (Intel Xeon), summing to 12 min.", "r²SCAN single point with band energies, 2 runs (7 atoms, 1,152 k-points, spin-polarised): 89 s (bands at 41 k-points) and 2.5 min (bands at 668 k-points) on 16 vCPUs (Intel Xeon).", "r²SCAN single point with density of states (7 atoms, 243 k-points, 1,944-point k-mesh for the density of states, spin-polarised): 48 s on 16 vCPUs (Intel Xeon).", "r²SCAN+SOC single point with density of states (7 atoms, 243 k-points, 1,944-point k-mesh for the density of states): 2.4 min on 16 vCPUs (Intel Xeon).", "Together these used 12 vCPU-hours."]}}